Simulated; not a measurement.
{"formula": "AuSnNb2S4", "space_group": "P-3m1", "property": "optical response and colour of a metal", "method": {"name": "r²SCAN", "program": "dft", "known_error": "In our tests on 21 metals, its reflectance near 633 nm missed the measured one by 4 percentage points in the median, but by 19 to 28 in copper, TiN and AuAl₂, and in an earlier test by 38 in VN."}, "notes": ["The spectrum is that of independent particles, without local fields or spin–orbit coupling. The free electrons' damping isn't calculated, but taken as 0.1 eV. The transitions between bands are smeared by 0.1 eV, and their lifetimes, which would smooth peaks and dips, are left out.", "A reflectance is a flat surface's at normal incidence, and the colour is that of its mirror reflection in daylight. They and ε are means over polarisations. The film is free-standing and has that mean ε, and the sunlight is AM1.5G. The sphere is far smaller than the wavelength, and a value for a range is a mean over photon energy. The dip is the lowest clear local minimum from 390 to 750 nm, and its place is only rough.", "The lowest plasmon is taken as the first energy at which ε₁ rises through zero with an ε₂ under 2, or under 5 if that zero is sharp. The strongest peak of energy loss can lie far higher. Over 8 eV ε₁ often grazes zero, so the plasmon can be many eV wide, and another zero could have counted. Its energy hasn't been tested against measurement."], "values": {"unscreened_plasma_energy_of_free_electrons_eV": 3.45, "least_unscreened_plasma_energy_over_polarisations_eV": 1.66, "polarisation_of_plasmon_and_onset": "across c", "lowest_plasmon_eV": 19.95, "interband_onset_eV": null, "reflectance_percent": {"450 nm": 37, "550 nm": 36, "633 nm": 44, "650 nm": 44}, "permittivity_at_633_nm": {"ε1": 6.2, "ε2": 14}, "dip_in_reflectance": {"wavelength_nm": 520, "reflectance_percent": 35}, "interband_ε2": {"0.5 eV": 6.3, "0.75 eV": 3.8, "1 eV": 5.7, "1.25 eV": 10, "1.5 eV": 9.7, "2 eV": 13, "3 eV": 11, "5 eV": 12}, "colour_CIELAB": {"L*": 68, "a*": 6, "b*": 1, "C*": 6}, "sunlight_absorbed_by_an_opaque_piece_percent": 58, "daylight_through_a_10_nm_film_percent": 40, "width_of_hyperbolic_range_eV": 0.36, "absorption_of_a_small_sphere_in_water_um2_per_um3": {"400 to 700 nm": 12, "700 to 1350 nm": 5.9}, "mean_interband_ε2_from_800_to_2500_nm": 6.9}, "structure": {"cell": {"a": 3.351, "c": 16.434}, "sites": [["Au", "1a", 0, 0, 0], ["Sn", "1b", 0, 0, 0.5], ["Nb", "2d", "1/3", "2/3", 0.2348], ["S", "2c", 0, 0, 0.1411], ["S", "2c", 0, 0, 0.3287]], "relaxed_in": "r²SCAN", "starting_structure": "a calculated one from the Open Quantum Materials Database"}, "ground_state": {"method": "r²SCAN", "program": "dft", "energy_above_hull_meV_per_atom": 25, "magnetic_order": "none"}, "notes_on_the_results": {"notes": ["The free electrons' plasma energy is 3.45 eV (4.1 across c and 1.7 along c). The plasmon is given for light polarised across c, where the crystal conducts best. That polarisation's ε₁ first rises through zero at 0.97 eV, but with an ε₂ of 8.5 that is too damped to count as a plasmon. The lowest zero that is sharp, or has little loss, is the plasmon at 19.95 eV.", "Up to 8 eV, the mean ε₂ of the transitions between bands has local peaks of 14 at 1.9 eV, 14 at 3.2 eV and 12 at 4.7 eV. For light polarised across c, the ε₂ of the transitions between bands is already over 1 at 0.3 eV, the lowest energy that is looked at, so no onset is given. A clear window, in which it stays under 1 just above the plasmon, is looked for only where the plasmon lies under 5 eV.", "Between 0.5 and 5 eV, a small sphere of it in water absorbs with its most prominent peak at 3.84 eV, where its cross-section for each volume is 41 μm² per μm³ and ε is −0.47 + 5.7i for the polarisation that absorbs most. The sphere's plasmon needs ε₁ near −3.5 and a small ε₂.", "From 0.47 eV to 0.83 eV the crystal is hyperbolic: ε₁ is negative for one polarisation and positive for another, and in both larger in size than ε₂. The loss matters least at 0.56 eV, where ε is −46 + 15i across c and 7.6 + 2.3i along c. Its lower end is set by the positive ε₁, and just beyond it ε is 3.0 + 3.2i along c. Its upper end is set by the negative ε₁, and just beyond it ε is −7.8 + 8.2i across c."]}, "run_times": {"this_property": ["r²SCAN single point with independent-particle optics (8 atoms, 441 k-points, 100 bands, k·p interpolation between the k-points): 66 s on 4 vCPUs (AMD EPYC)."]}}